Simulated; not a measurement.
{"formula": "KAcSnBr6", "space_group": "P4_2nm", "property": "Bader charges", "method": {"name": "r²SCAN+rVV10, with Bader's analysis of the density", "program": "our DFT code", "known_error": "In our tests on over 100 crystals, our DFT code's and VASP's mean charges of an element differed by 0.01 e in the median, and by about 0.3 e at most, in perchlorates, where our DFT code's match a calculation with all the electrons."}, "notes": ["A Bader charge is not an oxidation state: in a salt it's usually smaller, and in an alloy it also counts how the atoms share the space.", "Our own script averages the atoms' charges, and gives any maximum of the density on a bond between two like atoms of a non-metal or metalloid to those atoms.", "The values leave out spin–orbit coupling.", "The remaining notes are on the crystal's structure and ground state.", "The gap of a halide in r²SCAN+rVV10 is typically 25 to 35% too narrow, by our tests.", "With spin–orbit coupling a gap in r²SCAN+rVV10 is usually too narrow, so it needn't be nearer the real one than the gap without."], "values": {"mean_charges_e": {"K": 0.84, "Ac": 2.18, "Sn": 1.25, "Br": -0.71}, "mean_basin_volumes_Å3": {"K": 21.4, "Ac": 26.1, "Sn": 23.7, "Br": 44.8}}, "structure": {"cell": {"a": 7.153, "c": 13.963}, "sites": [["K", "2a", 0, 0, 0], ["Ac", "2a", 0, 0, 0.3337], ["Sn", "2a", 0, 0, 0.6661], ["Br", "4c", 0.1878, 0.1878, 0.5041], ["Br", "4c", 0.201, 0.201, 0.8233], ["Br", "4c", 0.2067, 0.2067, 0.1757]], "relaxed_in": "r²SCAN+rVV10", "starting_structure": "a calculated one from the Alexandria database"}, "ground_state": {"method": "r²SCAN+rVV10", "program": "our DFT code", "energy_above_hull_meV_per_atom": 108, "magnetic_order": "none"}, "notes_on_the_results": {"notes": ["The basins leave out 5% of the cell, where the density is under 0.001 electrons per bohr³."]}, "run_times": {"this_property": ["Our DFT code, r²SCAN+rVV10 single point with Bader charges (18 atoms, 64 k-points): 2.2 min on 4 vCPUs (Intel Xeon)."]}}